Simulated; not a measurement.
{"material": "Pd₂B on GaN(000-1)", "family": "contacts to nitride semiconductors", "design": {"semiconductor": "GaN", "face": "(000-1)", "contact": "Pd2B"}, "name": "Pd₂B on GaN(000-1)", "semiconductor": "GaN", "semiconductor_face": "(000-1)", "contact": "Pd2B", "contact_structure": "relaxed from COD 1511294", "contact_space_group": "Pnnm", "spin": "none, so any magnetic order is left out", "terminating_element": null, "segregated_element": null, "method": "Periodic cells of alternating semiconductor and contact, each with two interfaces and its own orientation of the contact, which takes the strain. The learned potential PET-MAD chose each cell's endings and arrangement. Our DFT code then relaxed all but the semiconductor's middle in r²SCAN (PAW, 480 eV). A barrier joins r²SCAN's Fermi level to the bulk's HSE06 band edges through the electrostatic potential in that middle, with spin–orbit coupling in the valence edge. It is the named face's, and the interface energy is the mean of that face's and the opposite one's. The interface energy is against the bulk semiconductor and the strained contact, whose strain energy is the learned potential's, at the chemical potentials given, which are in the middle of any range that is left free, and against the pure element for any added atoms. That with no reservoir has each cell at the potentials that favour it least, of those that the two crystals allow. A relaxation has settled once its forces are under 0.12 eV/Å and the next step promises under 0.03 eV, or once they are under 0.35 eV/Å and two steps have gained under 0.03 eV.", "check_against_measurements": {"summary": "This method failed its comparison with measurements on such contacts. Against published electron barriers of 13 contacts on GaN and AlN, it was 1.16 eV off (root mean square), though studies of n-type and p-type layers differ by more than that among themselves. Within one study, the difference between two contacts was 1.00 eV off, which is worse than the 0.42 eV of predicting none. AlGaN₂, BN, most compounds and interface energies are unchecked. That comparison came before the search was made to favour stoichiometric faces, and a rerun of most of its cases was still worse than predicting none. The calculated gaps of GaN and AlN are 3.15 and 5.61 eV, against a measured 3.43 (Liu et al., MRS Proceedings) and 6.02 (Physical Review B 82, 075208, 2010). So these values are this method's, and aren't known to be a real contact's.", "properties": {}}, "notes": ["on this polar face the barrier is rough, as the potential's slope in the semiconductor's middle is followed in a straight line to the face", "every interface is clean and at 0 K; the search lets the outer 3 to 4 Å of each crystal mix, which for a reactive metal can take up most or all of the contact, as that may be only 11 Å thick", "the search is short and can miss the lowest arrangement, and the barriers have no image lowering or band bending", "the k-mesh is shifted to leave out the zone's centre, so states at a band's very edge aren't sampled; a negative barrier means that the Fermi level lies in the band, and its size is rough", "VASP supplied the band edges' small steps from the k-mesh to the true extrema, and the spin–orbit shift", "in choosing the cells, any more or less N than a stoichiometric face has was priced at whichever end of the semiconductor's range of chemical potentials favours it least", "the search could add or remove outer atoms, so the element that meets the contact needn't be the one that usually ends this face"], "electron_barrier_eV": 0.8, "hole_barrier_eV": 2.35, "hse06_band_gap_eV": 3.15, "interface_energy_J_per_m2": 1.2, "interface_energy_with_no_reservoir_J_per_m2": 1.28, "values_are": "means over the cells", "cells_without_a_result": 0, "barrier_standard_error_eV": 0.19, "barrier_standard_error_is": "from these cells' scatter", "chemical_potentials_against_the_elements_eV": {"Ga": -0.65, "N": -0.65, "Pd": -0.21, "B": -0.43}, "cells": [{"contact_face": "(111)", "contact_strains_percent": [0.0, -5.6], "area_angstrom2": 61.6, "formula": "B22Ga63N63Pd48", "electron_barrier_eV": 0.64, "hole_barrier_eV": 2.52, "interface_energy_J_per_m2": 1.15, "rough_electron_barrier_at_the_opposite_face_eV": 1.33, "k_mesh": [6, 2, 1], "largest_force_eV_per_angstrom": 0.105, "relaxation_settled": true, "thickest_mixed_layer_angstrom": 0.0, "contact_atoms": 70, "contact_atoms_over_3.6_angstrom_from_the_semiconductors": 48, "structure_from_the_learned_potential": {"lattice_angstrom": [[4.783, 2.761, 0.0], [-7.971, 8.284, 0.0], [2.45, 0.599, 38.094]], "species": ["Pd", "Pd", "Pd", "Pd", "B", "B", "Pd", "Pd", "Pd", "Pd", "B", "B", "Pd", "Pd", "Pd", "Pd", "Pd", "Pd", "Pd", "Pd", "Ga", "Ga", "Ga", "Ga", "Ga", "Ga", "Ga", "N", "N", "N", "N", "N", "N", "N", "Ga", "Ga", "Ga", "Ga", "Ga", "Ga", "Ga", "N", "N", "N", "N", "N", "N", "N", "Ga", "Ga", "Ga", "Ga", "Ga", "Ga", "Ga", "N", "N", "N", "N", "N", "N", "N", "Ga", "Ga", "Ga", "Ga", "Ga", "Ga", "Ga", "N", "N", "N", "N", "N", "N", "N", "Ga", "Ga", "Ga", "Ga", "Ga", "Ga", "Ga", "N", "N", "N", "N", "N", "N", "N", "Ga", "Ga", "Ga", "Ga", "Ga", "Ga", "Ga", "N", "N", "N", "N", "N", "N", "N", "Ga", "Ga", "Ga", "Ga", "Ga", "Ga", "Ga", "N", "N", "N", "N", "N", "N", "N", "Ga", "Ga", "Ga", "Ga", "Ga", "Ga", "Ga", "N", "N", "N", "N", "N", "N", "N", "Ga", "Ga", "Ga", "Ga", "Ga", "Ga", "Ga", "N", "N", "N", "N", "N", "N", "N", "B", "B", "B", "B", "Pd", "Pd", "Pd", "Pd", "Pd", "Pd", "Pd", "Pd", "B", "B", "Pd", "Pd", "Pd", "Pd", "B", "B", "Pd", "Pd", "Pd", "Pd", "B", "B", "Pd", "Pd", "Pd", "Pd", "B", "B", "Pd", "Pd", "Pd", "Pd", "B", "B", "Pd", "Pd", "Pd", "Pd", "B", "B", "Pd", "Pd", "Pd", "Pd", "B", "B"], "cartesian_positions_angstrom": [[-6.15, 9.161, -15.529], [0.166, 6.39, -15.535], [-5.426, 6.369, -15.522], [0.93, 3.559, -15.511], [-2.454, 10.208, -15.115], [-0.855, 4.657, -15.116], [-2.688, 5.74, -15.058], [3.705, 3.019, -15.034], [-1.942, 2.94, -15.002], [-3.448, 8.452, -14.968], [-4.5, 5.189, -14.024], [1.843, 2.371, -13.989], [-6.799, 7.496, -13.082], [-0.72, 4.545, -13.037], [-1.431, 7.398, -13.096], [0.144, 1.846, -12.946], [2.086, 4.091, -12.857], [-4.774, 9.637, -12.816], [-4.102, 6.836, -12.812], [-3.473, 3.976, -12.756], [4.766, 2.754, -10.79], [-1.56, 2.749, -10.779], [-1.6, 8.282, -10.738], [0.032, 5.546, -10.725], [1.59, 2.741, -10.722], [-3.177, 5.54, -10.708], [-4.814, 8.256, -10.655], [-3.147, 3.681, -10.054], [-3.193, 9.196, -10.072], [3.199, 3.672, -10.062], [0.003, 3.694, -10.07], [-1.58, 6.439, -10.06], [1.567, 0.907, -10.043], [-4.797, 6.419, -10.021], [3.192, 3.677, -8.1], [-3.19, 9.205, -8.097], [-0.002, 3.682, -8.101], [-1.591, 6.441, -8.094], [-3.176, 3.677, -8.084], [1.581, 0.916, -8.084], [-4.786, 6.433, -8.065], [-4.786, 8.282, -7.466], [0.004, 5.522, -7.47], [1.592, 2.762, -7.47], [-3.183, 5.517, -7.462], [-1.588, 2.754, -7.465], [-1.603, 8.278, -7.459], [4.777, 2.754, -7.458], [-4.783, 8.285, -5.506], [-3.186, 5.521, -5.502], [-1.597, 8.282, -5.502], [-1.591, 2.759, -5.506], [0.002, 5.522, -5.508], [-0.002, -0.002, -5.502], [1.595, 2.762, -5.51], [-6.378, 9.204, -4.875], [-4.783, 6.442, -4.876], [-3.19, 9.202, -4.872], [-3.187, 3.679, -4.875], [-1.593, 6.44, -4.874], [3.187, 3.681, -4.873], [0.001, 3.681, -4.875], [-6.377, 9.204, -2.917], [-4.783, 6.443, -2.917], [-3.188, 9.204, -2.917], [-3.188, 3.682, -2.917], [-1.594, 6.443, -2.917], [3.188, 3.682, -2.917], [0.0, 3.682, -2.917], [-4.783, 8.284, -2.277], [-3.188, 5.522, -2.277], [-1.594, 8.284, -2.277], [-1.594, 2.761, -2.277], [0.0, 5.522, -2.277], [0.0, 0.0, -2.277], [1.594, 2.761, -2.277], [-4.783, 8.284, -0.32], [-3.188, 5.522, -0.32], [-1.594, 8.284, -0.32], [-1.594, 2.761, -0.32], [0.0, 5.522, -0.32], [0.0, 0.0, -0.32], [1.594, 2.761, -0.32], [-6.377, 9.204, 0.32], [-4.783, 6.443, 0.32], [-3.188, 9.204, 0.32], [-3.188, 3.682, 0.32], [-1.594, 6.443, 0.32], [3.188, 3.682, 0.32], [0.0, 3.682, 0.32], [-6.377, 9.204, 2.277], [-4.783, 6.443, 2.277], [-3.188, 9.204, 2.277], [-3.188, 3.682, 2.277], [-1.594, 6.443, 2.277], [3.188, 3.682, 2.277], [0.0, 3.682, 2.277], [-4.783, 8.284, 2.917], [-3.188, 5.522, 2.917], [-1.594, 8.284, 2.917], [-1.594, 2.761, 2.917], [0.0, 5.522, 2.917], [0.0, 0.0, 2.917], [1.594, 2.761, 2.917], [-4.781, 8.287, 4.866], [-3.186, 5.526, 4.864], [-1.594, 8.285, 4.866], [-1.594, 2.763, 4.864], [-0.0, 5.529, 4.865], [0.0, 0.002, 4.86], [1.596, 2.764, 4.863], [-6.379, 9.206, 5.506], [-4.782, 6.443, 5.512], [-3.186, 9.208, 5.515], [-3.188, 3.688, 5.513], [-1.596, 6.445, 5.522], [3.191, 3.681, 5.51], [0.001, 3.687, 5.502], [-0.006, 3.687, 7.439], [1.576, 0.919, 7.445], [-4.781, 6.441, 7.452], [-1.597, 6.447, 7.469], [-3.184, 3.69, 7.458], [3.204, 3.678, 7.456], [-3.184, 9.22, 7.461], [-1.588, 2.762, 8.082], [-4.794, 8.285, 8.081], [1.585, 2.765, 8.079], [0.0, 5.522, 8.105], [-1.589, 8.288, 8.118], [-3.194, 5.535, 8.138], [-7.961, 8.287, 8.138], [-4.751, 8.331, 9.999], [1.632, 2.801, 10.004], [-1.642, 2.709, 10.029], [0.091, 5.553, 10.043], [-1.652, 8.34, 10.057], [-3.188, 5.455, 10.091], [4.747, 2.753, 10.13], [-1.557, 6.454, 10.66], [3.175, 3.673, 10.675], [-3.212, 9.197, 10.688], [-0.008, 3.681, 10.67], [-3.149, 3.667, 10.702], [-4.807, 6.483, 10.719], [1.613, 0.966, 10.708], [-1.483, 6.46, 12.064], [-0.205, 3.621, 12.065], [1.856, 1.152, 12.115], [-4.829, 6.585, 12.15], [-3.904, 8.815, 12.816], [2.89, 3.062, 12.852], [-2.35, 3.26, 12.906], [-3.102, 6.161, 13.357], [-0.37, 5.179, 13.454], [-6.475, 7.837, 13.432], [-0.989, 7.955, 13.47], [0.274, 2.096, 13.431], [-3.685, 10.478, 14.124], [-2.135, 4.589, 14.409], [1.733, 4.221, 15.181], [-5.401, 9.729, 15.24], [-3.889, 4.118, 15.474], [-4.651, 6.971, 15.435], [0.737, 2.484, 15.504], [-0.916, 8.014, 15.702], [-2.729, 9.067, 15.683], [-1.106, 3.478, 15.851], [-0.32, 0.721, 15.859], [-1.905, 6.208, 15.938], [-4.47, 8.546, 16.756], [1.902, 5.562, 16.782], [1.033, 2.361, 17.656], [-0.61, 7.87, 17.796], [-6.212, 7.839, 17.761], [0.154, 5.046, 17.827], [-0.038, 0.642, 18.006], [-1.687, 6.135, 18.057], [2.912, 4.453, 18.246], [-3.492, 7.259, 18.199], [-4.3, 9.958, 18.308], [-2.713, 4.379, 18.311], [-5.222, 6.676, 19.223], [1.148, 3.838, 19.22], [0.244, 0.528, 20.127], [-1.388, 6.046, 20.162], [-2.202, 8.772, 20.178], [-0.613, 3.236, 20.202], [-4.014, 9.84, 20.449], [-2.445, 4.295, 20.442], [2.126, 2.62, 20.621], [-4.252, 5.403, 20.613], [-5.072, 8.112, 20.772], [1.291, 5.324, 20.754], [-1.208, 7.609, 21.638], [0.37, 2.05, 21.64]]}, "structure_relaxed_in_r2scan": {"lattice_angstrom": [[4.783, 2.761, 0.0], [-7.971, 8.284, 0.0], [2.485, 0.592, 38.048]], "species": ["Pd", "Pd", "Pd", "Pd", "B", "B", "Pd", "Pd", "Pd", "Pd", "B", "B", "Pd", "Pd", "Pd", "Pd", "Pd", "Pd", "Pd", "Pd", "Ga", "Ga", "Ga", "Ga", "Ga", "Ga", "Ga", "N", "N", "N", "N", "N", "N", "N", "Ga", "Ga", "Ga", "Ga", "Ga", "Ga", "Ga", "N", "N", "N", "N", "N", "N", "N", "Ga", "Ga", "Ga", "Ga", "Ga", "Ga", "Ga", "N", "N", "N", "N", "N", "N", "N", "Ga", "Ga", "Ga", "Ga", "Ga", "Ga", "Ga", "N", "N", "N", "N", "N", "N", "N", "Ga", "Ga", "Ga", "Ga", "Ga", "Ga", "Ga", "N", "N", "N", "N", "N", "N", "N", "Ga", "Ga", "Ga", "Ga", "Ga", "Ga", "Ga", "N", "N", "N", "N", "N", "N", "N", "Ga", "Ga", "Ga", "Ga", "Ga", "Ga", "Ga", "N", "N", "N", "N", "N", "N", "N", "Ga", "Ga", "Ga", "Ga", "Ga", "Ga", "Ga", "N", "N", "N", "N", "N", "N", "N", "Ga", "Ga", "Ga", "Ga", "Ga", "Ga", "Ga", "N", "N", "N", "N", "N", "N", "N", "B", "B", "B", "B", "Pd", "Pd", "Pd", "Pd", "Pd", "Pd", "Pd", "Pd", "B", "B", "Pd", "Pd", "Pd", "Pd", "B", "B", "Pd", "Pd", "Pd", "Pd", "B", "B", "Pd", "Pd", "Pd", "Pd", "B", "B", "Pd", "Pd", "Pd", "Pd", "B", "B", "Pd", "Pd", "Pd", "Pd", "B", "B", "Pd", "Pd", "Pd", "Pd", "B", "B"], "cartesian_positions_angstrom": [[-6.151, 9.171, -15.466], [0.14, 6.403, -15.486], [-5.425, 6.364, -15.482], [0.93, 3.563, -15.466], [-2.443, 10.214, -15.092], [-0.869, 4.658, -15.108], [-2.703, 5.717, -15.06], [3.712, 3.012, -15.06], [-1.943, 2.927, -15.02], [-3.412, 8.436, -14.947], [-4.495, 5.219, -13.972], [1.888, 2.41, -13.952], [-6.76, 7.413, -13.074], [-0.603, 4.458, -13.074], [-1.365, 7.266, -13.06], [0.205, 1.763, -12.973], [2.181, 4.139, -12.875], [-4.728, 9.672, -12.814], [-4.055, 6.874, -12.811], [-3.396, 3.994, -12.759], [4.769, 2.75, -10.813], [-1.561, 2.741, -10.81], [-1.606, 8.289, -10.758], [0.011, 5.549, -10.763], [1.588, 2.742, -10.77], [-3.194, 5.554, -10.702], [-4.812, 8.257, -10.684], [-3.161, 3.681, -10.074], [-3.194, 9.197, -10.062], [3.196, 3.663, -10.068], [-0.0, 3.692, -10.088], [-1.589, 6.443, -10.058], [1.567, 0.91, -10.052], [-4.811, 6.422, -10.008], [3.186, 3.679, -8.116], [-3.193, 9.212, -8.102], [-0.007, 3.687, -8.124], [-1.594, 6.448, -8.099], [-3.183, 3.68, -8.105], [1.578, 0.923, -8.1], [-4.793, 6.441, -8.066], [-4.79, 8.291, -7.459], [0.002, 5.526, -7.472], [1.586, 2.768, -7.472], [-3.187, 5.52, -7.461], [-1.593, 2.76, -7.472], [-1.607, 8.282, -7.45], [4.774, 2.762, -7.456], [-4.786, 8.289, -5.506], [-3.188, 5.521, -5.506], [-1.6, 8.283, -5.5], [-1.594, 2.761, -5.515], [0.0, 5.522, -5.514], [-0.004, 0.002, -5.506], [1.591, 2.765, -5.516], [-6.381, 9.208, -4.87], [-4.784, 6.444, -4.871], [-3.192, 9.206, -4.866], [-3.189, 3.68, -4.872], [-1.594, 6.441, -4.869], [3.184, 3.683, -4.871], [-0.003, 3.683, -4.872], [-6.377, 9.204, -2.917], [-4.783, 6.443, -2.917], [-3.188, 9.204, -2.917], [-3.188, 3.682, -2.917], [-1.594, 6.443, -2.917], [3.188, 3.682, -2.917], [0.0, 3.682, -2.917], [-4.783, 8.284, -2.277], [-3.188, 5.522, -2.277], [-1.594, 8.284, -2.277], [-1.594, 2.761, -2.277], [0.0, 5.522, -2.277], [0.0, 0.0, -2.277], [1.594, 2.761, -2.277], [-4.783, 8.284, -0.32], [-3.188, 5.522, -0.32], [-1.594, 8.284, -0.32], [-1.594, 2.761, -0.32], [0.0, 5.522, -0.32], [0.0, 0.0, -0.32], [1.594, 2.761, -0.32], [-6.377, 9.204, 0.32], [-4.783, 6.443, 0.32], [-3.188, 9.204, 0.32], [-3.188, 3.682, 0.32], [-1.594, 6.443, 0.32], [3.188, 3.682, 0.32], [0.0, 3.682, 0.32], [-6.377, 9.204, 2.277], [-4.783, 6.443, 2.277], [-3.188, 9.204, 2.277], [-3.188, 3.682, 2.277], [-1.594, 6.443, 2.277], [3.188, 3.682, 2.277], [0.0, 3.682, 2.277], [-4.783, 8.284, 2.917], [-3.188, 5.522, 2.917], [-1.594, 8.284, 2.917], [-1.594, 2.761, 2.917], [0.0, 5.522, 2.917], [0.0, 0.0, 2.917], [1.594, 2.761, 2.917], [-4.786, 8.282, 4.868], [-3.192, 5.52, 4.864], [-1.6, 8.28, 4.868], [-1.6, 2.758, 4.867], [-0.006, 5.525, 4.866], [-0.005, -0.004, 4.862], [1.591, 2.76, 4.863], [-6.384, 9.201, 5.502], [-4.787, 6.437, 5.511], [-3.191, 9.202, 5.518], [-3.194, 3.683, 5.517], [-1.602, 6.44, 5.521], [3.186, 3.675, 5.509], [-0.004, 3.683, 5.499], [-0.014, 3.678, 7.44], [1.567, 0.913, 7.445], [-4.79, 6.432, 7.455], [-1.609, 6.436, 7.472], [-3.194, 3.682, 7.467], [3.196, 3.669, 7.459], [-3.192, 9.213, 7.469], [-1.596, 2.752, 8.078], [-4.805, 8.277, 8.073], [1.577, 2.757, 8.079], [-0.012, 5.512, 8.104], [-1.597, 8.276, 8.116], [-3.205, 5.528, 8.143], [-7.969, 8.281, 8.137], [-4.769, 8.322, 9.997], [1.622, 2.792, 10.011], [-1.65, 2.698, 10.032], [0.066, 5.543, 10.046], [-1.667, 8.327, 10.061], [-3.212, 5.449, 10.107], [4.74, 2.742, 10.14], [-1.574, 6.442, 10.669], [3.164, 3.664, 10.675], [-3.228, 9.184, 10.668], [-0.021, 3.671, 10.664], [-3.164, 3.649, 10.686], [-4.828, 6.476, 10.725], [1.61, 0.966, 10.718], [-1.52, 6.456, 12.08], [-0.232, 3.632, 12.062], [1.873, 1.157, 12.131], [-4.875, 6.645, 12.158], [-3.905, 8.76, 12.824], [2.944, 3.044, 12.857], [-2.342, 3.301, 12.886], [-3.13, 6.142, 13.35], [-0.326, 5.205, 13.433], [-6.471, 7.841, 13.426], [-0.977, 7.933, 13.476], [0.301, 2.122, 13.423], [-3.677, 10.426, 14.159], [-2.098, 4.618, 14.408], [1.736, 4.242, 15.17], [-5.403, 9.737, 15.257], [-3.852, 4.157, 15.471], [-4.661, 7.013, 15.4], [0.753, 2.499, 15.508], [-0.879, 8.028, 15.685], [-2.724, 9.06, 15.681], [-1.085, 3.494, 15.824], [-0.327, 0.726, 15.83], [-1.88, 6.231, 15.916], [-4.457, 8.535, 16.771], [1.926, 5.584, 16.774], [1.022, 2.372, 17.643], [-0.614, 7.894, 17.77], [-6.203, 7.85, 17.756], [0.173, 5.072, 17.81], [-0.03, 0.643, 17.979], [-1.665, 6.138, 18.035], [2.927, 4.449, 18.213], [-3.468, 7.251, 18.189], [-4.279, 9.958, 18.292], [-2.677, 4.376, 18.299], [-5.214, 6.682, 19.21], [1.163, 3.85, 19.198], [0.262, 0.532, 20.11], [-1.38, 6.053, 20.145], [-2.18, 8.786, 20.187], [-0.597, 3.242, 20.178], [-3.99, 9.854, 20.451], [-2.423, 4.307, 20.44], [2.15, 2.623, 20.59], [-4.235, 5.395, 20.582], [-5.007, 8.109, 20.754], [1.337, 5.323, 20.732], [-1.184, 7.606, 21.612], [0.386, 2.044, 21.587]]}}, {"contact_face": "(120)", "contact_strains_percent": [2.9, 1.3], "area_angstrom2": 70.4, "formula": "B23Ga72N72Pd48", "electron_barrier_eV": 1.17, "hole_barrier_eV": 1.98, "interface_energy_J_per_m2": 1.27, "rough_electron_barrier_at_the_opposite_face_eV": 1.21, "k_mesh": [4, 2, 1], "largest_force_eV_per_angstrom": 0.096, "relaxation_settled": true, "thickest_mixed_layer_angstrom": 0.0, "contact_atoms": 71, "contact_atoms_over_3.6_angstrom_from_the_semiconductors": 48, "structure_from_the_learned_potential": {"lattice_angstrom": [[6.377, 0.0, 0.0], [0.0, 11.045, 0.0], [-3.158, -0.088, 36.785]], "species": ["Pd", "Pd", "Pd", "Pd", "Pd", "Pd", "Pd", "Pd", "B", "B", "B", "B", "Pd", "Pd", "B", "Pd", "Pd", "Pd", "Pd", "Pd", "Pd", "Ga", "Ga", "Ga", "Ga", "Ga", "Ga", "Ga", "Ga", "N", "N", "N", "N", "N", "N", "N", "N", "Ga", "Ga", "Ga", "Ga", "Ga", "Ga", "Ga", "Ga", "N", "N", "N", "N", "N", "N", "N", "N", "Ga", "Ga", "Ga", "Ga", "Ga", "Ga", "Ga", "Ga", "N", "N", "N", "N", "N", "N", "N", "N", "Ga", "Ga", "Ga", "Ga", "Ga", "Ga", "Ga", "Ga", "N", "N", "N", "N", "N", "N", "N", "N", "Ga", "Ga", "Ga", "Ga", "Ga", "Ga", "Ga", "Ga", "N", "N", "N", "N", "N", "N", "N", "N", "Ga", "Ga", "Ga", "Ga", "Ga", "Ga", "Ga", "Ga", "N", "N", "N", "N", "N", "N", "N", "N", "Ga", "Ga", "Ga", "Ga", "Ga", "Ga", "Ga", "Ga", "N", "N", "N", "N", "N", "N", "N", "N", "Ga", "Ga", "Ga", "Ga", "Ga", "Ga", "Ga", "Ga", "N", "N", "N", "N", "N", "N", "N", "N", "Ga", "Ga", "Ga", "Ga", "Ga", "Ga", "Ga", "Ga", "N", "N", "N", "N", "N", "N", "N", "N", "B", "B", "B", "B", "Pd", "Pd", "Pd", "Pd", "Pd", "Pd", "Pd", "Pd", "B", "B", "Pd", "Pd", "Pd", "Pd", "B", "B", "Pd", "Pd", "Pd", "Pd", "B", "B", "Pd", "Pd", "Pd", "Pd", "B", "B", "Pd", "Pd", "Pd", "Pd", "B", "B", "Pd", "Pd", "Pd", "Pd", "B", "B", "Pd", "Pd", "Pd", "Pd", "B", "B"], "cartesian_positions_angstrom": [[1.562, 2.34, -15.277], [4.751, 2.29, -15.251], [6.344, 7.876, -15.06], [3.171, 7.877, -15.057], [1.564, 10.54, -14.983], [3.156, 5.048, -15.0], [6.353, 5.047, -14.999], [4.754, 10.46, -14.892], [1.566, 6.491, -14.83], [4.754, 6.474, -14.826], [3.153, 3.098, -14.085], [6.346, 3.097, -14.081], [6.379, 1.227, -13.057], [3.112, 1.232, -13.054], [1.559, 10.842, -12.894], [4.75, 3.838, -12.96], [1.563, 3.836, -12.942], [1.578, 6.638, -12.793], [4.768, 6.658, -12.79], [0.039, 9.412, -12.778], [3.083, 9.42, -12.777], [6.378, 5.496, -10.798], [3.191, 5.497, -10.798], [4.786, 8.337, -10.744], [1.597, 8.334, -10.732], [3.182, 11.043, -10.704], [6.38, 11.043, -10.702], [4.785, 2.712, -10.713], [1.598, 2.709, -10.68], [4.785, 6.449, -10.126], [1.596, 6.449, -10.127], [6.377, 3.672, -10.068], [3.192, 3.672, -10.067], [4.781, 0.898, -10.038], [3.194, 9.202, -10.011], [6.378, 9.202, -10.01], [1.593, 0.902, -9.997], [4.783, 6.445, -8.124], [1.595, 6.445, -8.123], [6.377, 3.68, -8.098], [3.19, 3.681, -8.098], [4.782, 0.912, -8.073], [3.19, 9.201, -8.057], [6.377, 9.201, -8.056], [1.594, 0.913, -8.054], [6.377, 5.527, -7.497], [3.189, 5.527, -7.497], [4.783, 2.76, -7.47], [1.595, 8.27, -7.462], [1.594, 2.765, -7.464], [4.783, 8.27, -7.461], [3.191, 11.04, -7.441], [6.373, 11.04, -7.441], [0.001, 5.524, -5.519], [1.595, 8.276, -5.5], [-0.001, 0.0, -5.489], [1.595, 2.766, -5.503], [3.189, 5.524, -5.519], [4.784, 8.276, -5.499], [3.19, 0.0, -5.488], [4.784, 2.764, -5.506], [4.783, 6.435, -4.88], [6.377, 9.199, -4.874], [4.782, 0.925, -4.87], [6.376, 3.686, -4.879], [1.594, 6.436, -4.88], [3.189, 9.199, -4.874], [1.594, 0.924, -4.872], [3.19, 3.686, -4.88], [4.783, 6.443, -2.917], [6.377, 9.204, -2.917], [4.783, 0.92, -2.917], [6.377, 3.682, -2.917], [1.594, 6.443, -2.917], [3.188, 9.204, -2.917], [1.594, 0.92, -2.917], [3.188, 3.682, -2.917], [0.0, 5.522, -2.277], [1.594, 8.284, -2.277], [0.0, 0.0, -2.277], [1.594, 2.761, -2.277], [3.188, 5.522, -2.277], [4.783, 8.284, -2.277], [3.188, 0.0, -2.277], [4.783, 2.761, -2.277], [0.0, 5.522, -0.32], [1.594, 8.284, -0.32], [0.0, 0.0, -0.32], [1.594, 2.761, -0.32], [3.188, 5.522, -0.32], [4.783, 8.284, -0.32], [3.188, 0.0, -0.32], [4.783, 2.761, -0.32], [4.783, 6.443, 0.32], [6.377, 9.204, 0.32], [4.783, 0.92, 0.32], [6.377, 3.682, 0.32], [1.594, 6.443, 0.32], [3.188, 9.204, 0.32], [1.594, 0.92, 0.32], [3.188, 3.682, 0.32], [4.783, 6.443, 2.277], [6.377, 9.204, 2.277], [4.783, 0.92, 2.277], [6.377, 3.682, 2.277], [1.594, 6.443, 2.277], [3.188, 9.204, 2.277], [1.594, 0.92, 2.277], [3.188, 3.682, 2.277], [0.0, 5.522, 2.917], [1.594, 8.284, 2.917], [0.0, 0.0, 2.917], [1.594, 2.761, 2.917], [3.188, 5.522, 2.917], [4.783, 8.284, 2.917], [3.188, 0.0, 2.917], [4.783, 2.761, 2.917], [0.001, 5.539, 4.867], [1.595, 8.286, 4.875], [0.001, -0.01, 4.862], [1.595, 2.763, 4.856], [3.189, 5.539, 4.867], [4.783, 8.286, 4.875], [3.189, -0.01, 4.862], [4.784, 2.763, 4.856], [4.783, 6.446, 5.53], [6.377, 9.205, 5.524], [4.783, 0.919, 5.498], [6.377, 3.688, 5.493], [1.594, 6.446, 5.53], [3.188, 9.205, 5.524], [1.594, 0.919, 5.498], [3.189, 3.688, 5.493], [1.595, 0.905, 7.427], [4.783, 0.905, 7.427], [3.188, 3.717, 7.42], [0.0, 3.717, 7.42], [0.0, 9.183, 7.485], [3.189, 9.183, 7.485], [1.594, 6.459, 7.494], [4.783, 6.459, 7.494], [1.594, 2.762, 8.048], [4.782, 2.762, 8.048], [6.377, 0.013, 8.103], [3.188, 0.013, 8.103], [4.782, 8.291, 8.142], [1.594, 8.291, 8.142], [-0.001, 5.516, 8.13], [3.188, 5.515, 8.13], [1.595, 2.772, 9.937], [4.784, 2.772, 9.937], [0.002, 10.963, 10.038], [3.191, 10.963, 10.038], [0.001, 5.612, 10.099], [3.19, 5.612, 10.099], [1.596, 8.304, 10.157], [4.784, 8.303, 10.157], [1.596, 0.931, 10.661], [4.784, 0.931, 10.661], [6.377, 3.647, 10.646], [3.189, 3.647, 10.647], [0.001, 9.222, 10.734], [3.189, 9.223, 10.734], [1.595, 6.445, 10.712], [4.783, 6.445, 10.712], [1.598, 1.094, 12.066], [4.787, 1.094, 12.066], [0.004, 3.445, 12.061], [3.194, 3.445, 12.061], [1.597, 6.739, 12.877], [4.786, 6.738, 12.878], [3.184, 9.348, 12.951], [-0.006, 9.348, 12.951], [3.192, 1.605, 13.274], [0.004, 1.605, 13.274], [1.597, 3.977, 13.329], [4.786, 3.977, 13.33], [0.001, 7.598, 13.917], [3.19, 7.598, 13.917], [3.192, 5.755, 15.133], [0.004, 5.755, 15.133], [1.599, 0.016, 14.911], [4.787, 0.017, 14.912], [1.595, 4.411, 15.428], [4.784, 4.411, 15.429], [1.596, 8.266, 15.211], [4.784, 8.267, 15.213], [3.188, 3.04, 15.708], [0.0, 3.04, 15.708], [3.191, 0.857, 15.984], [0.004, 0.857, 15.984], [3.192, 10.018, 17.131], [0.002, 10.018, 17.131], [1.595, 4.721, 17.492], [4.784, 4.719, 17.494], [1.595, 8.639, 17.314], [4.783, 8.642, 17.319], [1.596, 1.436, 17.357], [4.785, 1.435, 17.356], [3.191, 7.259, 17.559], [-0.0, 7.259, 17.559], [3.19, 5.402, 18.71], [0.001, 5.402, 18.71], [3.188, 3.315, 19.36], [0.005, 3.315, 19.361], [1.596, 9.019, 19.433], [4.785, 9.017, 19.449], [1.594, 1.912, 19.431], [4.782, 1.905, 19.422], [1.597, 6.213, 19.799], [4.785, 6.216, 19.799], [3.182, 0.511, 19.605], [0.008, 0.511, 19.606], [3.164, 9.687, 20.686], [0.027, 9.688, 20.688]]}, "structure_relaxed_in_r2scan": {"lattice_angstrom": [[6.377, 0.0, 0.0], [0.0, 11.045, 0.0], [-3.172, -0.051, 36.74]], "species": ["Pd", "Pd", "Pd", "Pd", "Pd", "Pd", "Pd", "Pd", "B", "B", "B", "B", "Pd", "Pd", "B", "Pd", "Pd", "Pd", "Pd", "Pd", "Pd", "Ga", "Ga", "Ga", "Ga", "Ga", "Ga", "Ga", "Ga", "N", "N", "N", "N", "N", "N", "N", "N", "Ga", "Ga", "Ga", "Ga", "Ga", "Ga", "Ga", "Ga", "N", "N", "N", "N", "N", "N", "N", "N", "Ga", "Ga", "Ga", "Ga", "Ga", "Ga", "Ga", "Ga", "N", "N", "N", "N", "N", "N", "N", "N", "Ga", "Ga", "Ga", "Ga", "Ga", "Ga", "Ga", "Ga", "N", "N", "N", "N", "N", "N", "N", "N", "Ga", "Ga", "Ga", "Ga", "Ga", "Ga", "Ga", "Ga", "N", "N", "N", "N", "N", "N", "N", "N", "Ga", "Ga", "Ga", "Ga", "Ga", "Ga", "Ga", "Ga", "N", "N", "N", "N", "N", "N", "N", "N", "Ga", "Ga", "Ga", "Ga", "Ga", "Ga", "Ga", "Ga", "N", "N", "N", "N", "N", "N", "N", "N", "Ga", "Ga", "Ga", "Ga", "Ga", "Ga", "Ga", "Ga", "N", "N", "N", "N", "N", "N", "N", "N", "Ga", "Ga", "Ga", "Ga", "Ga", "Ga", "Ga", "Ga", "N", "N", "N", "N", "N", "N", "N", "N", "B", "B", "B", "B", "Pd", "Pd", "Pd", "Pd", "Pd", "Pd", "Pd", "Pd", "B", "B", "Pd", "Pd", "Pd", "Pd", "B", "B", "Pd", "Pd", "Pd", "Pd", "B", "B", "Pd", "Pd", "Pd", "Pd", "B", "B", "Pd", "Pd", "Pd", "Pd", "B", "B", "Pd", "Pd", "Pd", "Pd", "B", "B", "Pd", "Pd", "Pd", "Pd", "B", "B"], "cartesian_positions_angstrom": [[1.578, 2.405, -15.219], [4.767, 2.327, -15.183], [6.357, 7.927, -15.091], [3.177, 7.927, -15.09], [1.577, 10.573, -14.991], [3.17, 5.095, -14.985], [6.364, 5.095, -14.986], [4.765, 10.479, -14.89], [1.578, 6.537, -14.846], [4.767, 6.53, -14.851], [3.171, 3.136, -14.022], [6.362, 3.137, -14.022], [6.408, 1.252, -13.034], [3.12, 1.251, -13.034], [1.574, 10.842, -12.892], [4.767, 3.921, -12.932], [1.579, 3.931, -12.911], [1.584, 6.672, -12.816], [4.773, 6.692, -12.822], [0.029, 9.432, -12.816], [3.117, 9.435, -12.813], [6.374, 5.483, -10.83], [3.192, 5.483, -10.83], [4.785, 8.339, -10.766], [1.596, 8.336, -10.749], [3.182, 11.047, -10.724], [6.381, 11.046, -10.723], [4.782, 2.717, -10.733], [1.594, 2.712, -10.701], [4.783, 6.444, -10.135], [1.595, 6.443, -10.138], [6.376, 3.664, -10.057], [3.188, 3.664, -10.057], [4.782, 0.898, -10.041], [3.192, 9.205, -10.015], [6.378, 9.205, -10.014], [1.593, 0.903, -10.002], [4.783, 6.448, -8.146], [1.594, 6.446, -8.145], [6.377, 3.682, -8.106], [3.188, 3.682, -8.106], [4.782, 0.916, -8.086], [3.19, 9.204, -8.072], [6.376, 9.204, -8.072], [1.594, 0.917, -8.067], [6.377, 5.532, -7.493], [3.189, 5.532, -7.493], [4.783, 2.763, -7.461], [1.595, 8.273, -7.463], [1.594, 2.767, -7.453], [4.783, 8.272, -7.46], [3.191, 11.043, -7.44], [6.373, 11.044, -7.439], [-0.0, 5.528, -5.525], [1.594, 8.278, -5.507], [-0.002, 0.002, -5.493], [1.594, 2.768, -5.504], [3.189, 5.528, -5.525], [4.783, 8.278, -5.506], [3.19, 0.002, -5.493], [4.783, 2.766, -5.508], [4.783, 6.44, -4.876], [6.377, 9.202, -4.87], [4.783, 0.926, -4.864], [6.376, 3.69, -4.874], [1.594, 6.44, -4.876], [3.189, 9.202, -4.87], [1.594, 0.925, -4.866], [3.19, 3.69, -4.874], [4.783, 6.443, -2.917], [6.377, 9.204, -2.917], [4.783, 0.92, -2.917], [6.377, 3.682, -2.917], [1.594, 6.443, -2.917], [3.188, 9.204, -2.917], [1.594, 0.92, -2.917], [3.188, 3.682, -2.917], [0.0, 5.522, -2.277], [1.594, 8.284, -2.277], [0.0, 0.0, -2.277], [1.594, 2.761, -2.277], [3.188, 5.522, -2.277], [4.783, 8.284, -2.277], [3.188, 0.0, -2.277], [4.783, 2.761, -2.277], [0.0, 5.522, -0.32], [1.594, 8.284, -0.32], [0.0, 0.0, -0.32], [1.594, 2.761, -0.32], [3.188, 5.522, -0.32], [4.783, 8.284, -0.32], [3.188, 0.0, -0.32], [4.783, 2.761, -0.32], [4.783, 6.443, 0.32], [6.377, 9.204, 0.32], [4.783, 0.92, 0.32], [6.377, 3.682, 0.32], [1.594, 6.443, 0.32], [3.188, 9.204, 0.32], [1.594, 0.92, 0.32], [3.188, 3.682, 0.32], [4.783, 6.443, 2.277], [6.377, 9.204, 2.277], [4.783, 0.92, 2.277], [6.377, 3.682, 2.277], [1.594, 6.443, 2.277], [3.188, 9.204, 2.277], [1.594, 0.92, 2.277], [3.188, 3.682, 2.277], [0.0, 5.522, 2.917], [1.594, 8.284, 2.917], [0.0, 0.0, 2.917], [1.594, 2.761, 2.917], [3.188, 5.522, 2.917], [4.783, 8.284, 2.917], [3.188, 0.0, 2.917], [4.783, 2.761, 2.917], [0.0, 5.527, 4.875], [1.594, 8.278, 4.876], [-0.0, -0.013, 4.862], [1.594, 2.762, 4.863], [3.188, 5.527, 4.875], [4.783, 8.278, 4.875], [3.188, -0.013, 4.862], [4.783, 2.762, 4.863], [4.783, 6.437, 5.521], [6.377, 9.2, 5.508], [4.783, 0.919, 5.484], [6.377, 3.678, 5.512], [1.594, 6.437, 5.521], [3.188, 9.2, 5.508], [1.594, 0.919, 5.484], [3.188, 3.678, 5.512], [1.594, 0.901, 7.417], [4.783, 0.901, 7.417], [3.189, 3.693, 7.457], [-0.0, 3.693, 7.457], [-0.0, 9.172, 7.472], [3.189, 9.172, 7.472], [1.594, 6.447, 7.489], [4.783, 6.447, 7.489], [1.594, 2.738, 8.087], [4.783, 2.738, 8.088], [6.377, 0.006, 8.061], [3.189, 0.006, 8.061], [4.783, 8.281, 8.117], [1.594, 8.281, 8.116], [-0.0, 5.507, 8.12], [3.189, 5.507, 8.12], [1.594, 2.687, 9.996], [4.783, 2.687, 9.998], [0.0, 10.953, 9.995], [3.188, 10.953, 9.995], [0.0, 5.609, 10.092], [3.188, 5.608, 10.092], [1.594, 8.304, 10.142], [4.782, 8.304, 10.145], [1.594, 0.861, 10.694], [4.783, 0.86, 10.695], [6.377, 3.637, 10.643], [3.188, 3.637, 10.643], [0.0, 9.219, 10.68], [3.188, 9.219, 10.68], [1.594, 6.441, 10.701], [4.782, 6.44, 10.705], [1.594, 0.66, 12.157], [4.782, 0.654, 12.157], [0.007, 3.51, 12.053], [3.182, 3.51, 12.053], [1.594, 7.04, 12.814], [4.783, 7.035, 12.818], [3.189, 10.049, 12.861], [0.001, 10.05, 12.861], [3.194, 1.755, 13.193], [-0.004, 1.755, 13.193], [1.594, 4.234, 13.233], [4.783, 4.227, 13.227], [0.001, 7.99, 13.777], [3.188, 7.99, 13.777], [3.187, 6.004, 15.011], [0.002, 6.004, 15.011], [1.595, 0.352, 14.973], [4.783, 0.351, 14.98], [1.594, 4.655, 15.314], [4.783, 4.653, 15.306], [1.595, 8.56, 15.09], [4.783, 8.563, 15.088], [3.19, 3.254, 15.582], [-0.001, 3.254, 15.582], [3.188, 1.101, 16.099], [0.001, 1.1, 16.1], [3.185, 10.185, 17.082], [0.004, 10.185, 17.083], [1.595, 4.835, 17.393], [4.783, 4.847, 17.384], [1.595, 8.793, 17.248], [4.783, 8.804, 17.245], [1.594, 1.752, 17.38], [4.783, 1.75, 17.379], [3.192, 7.42, 17.501], [-0.002, 7.42, 17.501], [3.189, 5.525, 18.59], [0.001, 5.524, 18.59], [3.189, 3.468, 19.375], [0.001, 3.469, 19.376], [1.594, 9.124, 19.372], [4.783, 9.116, 19.374], [1.594, 2.06, 19.474], [4.783, 2.041, 19.46], [1.595, 6.282, 19.727], [4.784, 6.267, 19.734], [3.177, 0.644, 19.587], [0.012, 0.644, 19.587], [3.168, 9.784, 20.617], [0.02, 9.784, 20.617]]}}, {"contact_face": "(101)", "contact_strains_percent": [-2.5, -6.9], "area_angstrom2": 52.8, "formula": "B19Ga54N54Pd40", "electron_barrier_eV": 0.59, "hole_barrier_eV": 2.57, "interface_energy_J_per_m2": 1.19, "rough_electron_barrier_at_the_opposite_face_eV": 1.25, "k_mesh": [6, 4, 1], "largest_force_eV_per_angstrom": 0.076, "relaxation_settled": true, "thickest_mixed_layer_angstrom": 0.0, "contact_atoms": 59, "contact_atoms_over_3.6_angstrom_from_the_semiconductors": 41, "structure_from_the_learned_potential": {"lattice_angstrom": [[4.783, 2.761, 0.0], [-4.783, 8.284, 0.0], [-2.926, 1.437, 37.665]], "species": ["Pd", "Pd", "Pd", "Pd", "B", "B", "B", "B", "Pd", "Pd", "Pd", "Pd", "Pd", "Pd", "Pd", "Pd", "Ga", "Ga", "Ga", "Ga", "Ga", "Ga", "N", "N", "N", "N", "N", "N", "Ga", "Ga", "Ga", "Ga", "Ga", "Ga", "N", "N", "N", "N", "N", "N", "Ga", "Ga", "Ga", "Ga", "Ga", "Ga", "N", "N", "N", "N", "N", "N", "Ga", "Ga", "Ga", "Ga", "Ga", "Ga", "N", "N", "N", "N", "N", "N", "Ga", "Ga", "Ga", "Ga", "Ga", "Ga", "N", "N", "N", "N", "N", "N", "Ga", "Ga", "Ga", "Ga", "Ga", "Ga", "N", "N", "N", "N", "N", "N", "Ga", "Ga", "Ga", "Ga", "Ga", "Ga", "N", "N", "N", "N", "N", "N", "Ga", "Ga", "Ga", "Ga", "Ga", "Ga", "N", "N", "N", "N", "N", "N", "Ga", "Ga", "Ga", "Ga", "Ga", "Ga", "N", "N", "N", "N", "N", "N", "B", "B", "B", "Pd", "Pd", "Pd", "Pd", "Pd", "Pd", "Pd", "B", "Pd", "B", "B", "B", "Pd", "Pd", "Pd", "Pd", "Pd", "Pd", "Pd", "Pd", "B", "B", "B", "B", "Pd", "Pd", "Pd", "Pd", "Pd", "Pd", "Pd", "Pd", "B", "B", "B", "B", "Pd", "Pd", "Pd", "Pd"], "cartesian_positions_angstrom": [[1.736, 2.501, -15.332], [1.451, 8.535, -15.333], [3.739, 4.47, -15.273], [-0.635, 6.54, -15.274], [-0.022, 3.341, -14.424], [1.292, 6.593, -14.425], [-2.374, 7.395, -14.377], [3.617, 2.535, -14.375], [-1.821, 9.082, -13.344], [-4.206, 7.691, -13.348], [0.743, 4.916, -13.313], [-1.748, 3.711, -13.307], [0.557, 2.109, -12.844], [0.511, 7.717, -12.849], [-1.818, 6.361, -12.659], [3.003, 3.528, -12.656], [-4.788, 8.283, -10.783], [-1.594, 8.274, -10.782], [0.026, 5.539, -10.766], [-1.562, 2.77, -10.763], [1.591, 2.765, -10.633], [1.601, 8.273, -10.636], [-3.186, 9.181, -10.076], [-0.015, 9.211, -10.077], [1.62, 6.419, -10.057], [-0.004, 3.71, -10.056], [3.2, 3.698, -10.034], [-1.57, 6.439, -10.034], [-3.19, 9.189, -8.103], [-0.01, 9.205, -8.104], [1.6, 6.429, -8.09], [-0.006, 3.689, -8.089], [-1.586, 6.441, -8.07], [3.193, 3.684, -8.069], [1.59, 2.753, -7.479], [1.589, 8.279, -7.479], [-1.595, 8.283, -7.466], [0.001, 11.039, -7.466], [-1.59, 2.761, -7.456], [0.005, 5.521, -7.456], [1.593, 8.283, -5.511], [-1.594, 8.285, -5.504], [3.19, 5.523, -5.498], [0.003, 5.522, -5.498], [0.003, -0.003, -5.504], [1.594, 2.759, -5.51], [0.0, 9.202, -4.876], [-3.189, 9.204, -4.876], [1.595, 6.444, -4.874], [-1.596, 6.442, -4.878], [3.188, 3.679, -4.878], [0.002, 3.68, -4.874], [0.0, 9.204, -2.917], [-3.188, 9.204, -2.917], [1.594, 6.443, -2.917], [-1.594, 6.443, -2.917], [3.188, 3.682, -2.917], [0.0, 3.682, -2.917], [1.594, 8.284, -2.277], [-1.594, 8.284, -2.277], [3.188, 5.522, -2.277], [0.0, 5.522, -2.277], [0.0, 0.0, -2.277], [1.594, 2.761, -2.277], [1.594, 8.284, -0.32], [-1.594, 8.284, -0.32], [3.188, 5.522, -0.32], [0.0, 5.522, -0.32], [0.0, 0.0, -0.32], [1.594, 2.761, -0.32], [0.0, 9.204, 0.32], [-3.188, 9.204, 0.32], [1.594, 6.443, 0.32], [-1.594, 6.443, 0.32], [3.188, 3.682, 0.32], [0.0, 3.682, 0.32], [0.0, 9.204, 2.277], [-3.188, 9.204, 2.277], [1.594, 6.443, 2.277], [-1.594, 6.443, 2.277], [3.188, 3.682, 2.277], [0.0, 3.682, 2.277], [1.594, 8.284, 2.917], [-1.594, 8.284, 2.917], [3.188, 5.522, 2.917], [0.0, 5.522, 2.917], [0.0, 0.0, 2.917], [1.594, 2.761, 2.917], [1.592, 8.291, 4.864], [-1.594, 8.293, 4.865], [3.188, 5.52, 4.859], [-0.0, 5.523, 4.862], [0.0, 0.006, 4.865], [1.596, 2.759, 4.867], [-0.001, 9.214, 5.516], [-3.192, 9.206, 5.525], [1.597, 6.444, 5.498], [-1.592, 6.45, 5.5], [3.186, 3.683, 5.526], [-0.003, 3.677, 5.509], [1.602, 6.45, 7.432], [-0.009, 3.669, 7.446], [-1.591, 6.462, 7.439], [-3.194, 9.193, 7.474], [-0.005, 9.223, 7.464], [3.192, 3.685, 7.472], [0.013, 5.514, 8.064], [-3.181, 5.521, 8.07], [-1.593, 8.296, 8.112], [1.583, 2.757, 8.116], [3.175, 5.533, 8.131], [-0.005, 0.014, 8.156], [-0.064, 5.537, 9.972], [-3.168, 5.621, 10.003], [1.642, 2.776, 10.038], [3.136, 5.459, 10.075], [-1.488, 8.264, 10.076], [4.704, 2.729, 10.134], [-1.571, 6.446, 10.62], [-0.048, 3.688, 10.678], [0.048, 9.208, 10.699], [1.55, 6.447, 10.705], [3.146, 3.693, 10.756], [-3.133, 9.195, 10.725], [1.169, 6.67, 12.035], [0.1, 3.598, 12.081], [1.504, 0.901, 12.105], [-1.021, 6.664, 12.751], [0.862, 8.713, 12.76], [1.989, 3.796, 12.943], [-0.123, 1.679, 13.06], [-2.884, 8.304, 13.915], [-0.558, 4.207, 14.009], [1.526, 6.364, 14.028], [-2.238, 5.54, 14.136], [-1.064, 10.367, 14.22], [-0.696, 8.308, 14.152], [1.396, 4.387, 14.832], [0.194, 0.761, 14.977], [3.296, 4.648, 15.653], [0.894, 8.813, 15.522], [1.349, 2.404, 15.639], [-1.045, 6.639, 15.497], [-4.442, 8.47, 16.979], [-2.07, 4.374, 16.76], [-1.56, 8.988, 16.867], [0.808, 4.889, 16.826], [1.58, 1.71, 17.645], [-0.904, 5.876, 17.534], [2.671, 5.259, 17.659], [0.361, 9.218, 17.554], [-0.156, 2.74, 18.345], [-2.545, 6.871, 18.357], [2.744, 3.242, 18.385], [0.417, 7.287, 18.327], [-3.136, 9.333, 19.696], [-0.735, 5.155, 19.615], [-0.215, 9.736, 19.612], [2.215, 5.619, 19.719], [2.962, 2.533, 20.4], [0.523, 6.616, 20.389], [-0.607, 3.22, 20.394], [-3.11, 7.371, 20.392], [1.263, 3.402, 21.27], [-1.179, 7.508, 21.167], [-0.729, 1.319, 21.263], [-3.171, 5.447, 21.179]]}, "structure_relaxed_in_r2scan": {"lattice_angstrom": [[4.783, 2.761, 0.0], [-4.783, 8.284, 0.0], [-2.748, 1.531, 37.63]], "species": ["Pd", "Pd", "Pd", "Pd", "B", "B", "B", "B", "Pd", "Pd", "Pd", "Pd", "Pd", "Pd", "Pd", "Pd", "Ga", "Ga", "Ga", "Ga", "Ga", "Ga", "N", "N", "N", "N", "N", "N", "Ga", "Ga", "Ga", "Ga", "Ga", "Ga", "N", "N", "N", "N", "N", "N", "Ga", "Ga", "Ga", "Ga", "Ga", "Ga", "N", "N", "N", "N", "N", "N", "Ga", "Ga", "Ga", "Ga", "Ga", "Ga", "N", "N", "N", "N", "N", "N", "Ga", "Ga", "Ga", "Ga", "Ga", "Ga", "N", "N", "N", "N", "N", "N", "Ga", "Ga", "Ga", "Ga", "Ga", "Ga", "N", "N", "N", "N", "N", "N", "Ga", "Ga", "Ga", "Ga", "Ga", "Ga", "N", "N", "N", "N", "N", "N", "Ga", "Ga", "Ga", "Ga", "Ga", "Ga", "N", "N", "N", "N", "N", "N", "Ga", "Ga", "Ga", "Ga", "Ga", "Ga", "N", "N", "N", "N", "N", "N", "B", "B", "B", "Pd", "Pd", "Pd", "Pd", "Pd", "Pd", "Pd", "B", "Pd", "B", "B", "B", "Pd", "Pd", "Pd", "Pd", "Pd", "Pd", "Pd", "Pd", "B", "B", "B", "B", "Pd", "Pd", "Pd", "Pd", "Pd", "Pd", "Pd", "Pd", "B", "B", "B", "B", "Pd", "Pd", "Pd", "Pd"], "cartesian_positions_angstrom": [[1.678, 2.817, -15.368], [1.687, 8.333, -15.361], [4.049, 4.218, -15.359], [-0.702, 6.932, -15.35], [-0.144, 3.228, -14.366], [1.129, 6.552, -14.36], [-2.517, 7.323, -14.362], [3.482, 2.453, -14.363], [-1.949, 9.034, -13.344], [-4.316, 7.61, -13.345], [0.556, 4.879, -13.3], [-1.876, 3.569, -13.297], [0.508, 2.053, -12.813], [0.437, 7.703, -12.808], [-1.868, 6.294, -12.721], [2.914, 3.53, -12.722], [-4.776, 8.287, -10.817], [-1.588, 8.288, -10.816], [0.064, 5.55, -10.786], [-1.54, 2.8, -10.785], [1.6, 2.777, -10.648], [1.609, 8.279, -10.646], [-3.179, 9.191, -10.072], [-0.008, 9.218, -10.072], [1.641, 6.434, -10.031], [0.015, 3.725, -10.034], [3.216, 3.713, -10.054], [-1.552, 6.448, -10.058], [-3.185, 9.197, -8.114], [-0.005, 9.21, -8.114], [1.609, 6.437, -8.089], [0.002, 3.697, -8.091], [-1.577, 6.446, -8.095], [3.2, 3.694, -8.094], [1.602, 2.761, -7.469], [1.599, 8.291, -7.47], [-1.591, 8.285, -7.463], [0.004, 11.046, -7.462], [-1.582, 2.765, -7.443], [0.009, 5.531, -7.444], [1.596, 8.288, -5.514], [-1.592, 8.286, -5.51], [3.194, 5.524, -5.498], [0.004, 5.526, -5.499], [0.003, 0.001, -5.51], [1.599, 2.761, -5.514], [0.003, 9.206, -4.869], [-3.186, 9.206, -4.869], [1.6, 6.448, -4.865], [-1.593, 6.446, -4.867], [3.192, 3.681, -4.867], [0.007, 3.684, -4.865], [0.0, 9.204, -2.917], [-3.188, 9.204, -2.917], [1.594, 6.443, -2.917], [-1.594, 6.443, -2.917], [3.188, 3.682, -2.917], [0.0, 3.682, -2.917], [1.594, 8.284, -2.277], [-1.594, 8.284, -2.277], [3.188, 5.522, -2.277], [0.0, 5.522, -2.277], [0.0, 0.0, -2.277], [1.594, 2.761, -2.277], [1.594, 8.284, -0.32], [-1.594, 8.284, -0.32], [3.188, 5.522, -0.32], [0.0, 5.522, -0.32], [0.0, 0.0, -0.32], [1.594, 2.761, -0.32], [0.0, 9.204, 0.32], [-3.188, 9.204, 0.32], [1.594, 6.443, 0.32], [-1.594, 6.443, 0.32], [3.188, 3.682, 0.32], [0.0, 3.682, 0.32], [0.0, 9.204, 2.277], [-3.188, 9.204, 2.277], [1.594, 6.443, 2.277], [-1.594, 6.443, 2.277], [3.188, 3.682, 2.277], [0.0, 3.682, 2.277], [1.594, 8.284, 2.917], [-1.594, 8.284, 2.917], [3.188, 5.522, 2.917], [0.0, 5.522, 2.917], [0.0, 0.0, 2.917], [1.594, 2.761, 2.917], [1.593, 8.292, 4.866], [-1.594, 8.293, 4.867], [3.187, 5.52, 4.861], [-0.001, 5.523, 4.863], [-0.001, 0.006, 4.868], [1.596, 2.761, 4.869], [-0.0, 9.215, 5.511], [-3.191, 9.208, 5.518], [1.597, 6.445, 5.494], [-1.59, 6.451, 5.498], [3.186, 3.686, 5.525], [-0.002, 3.678, 5.507], [1.602, 6.453, 7.432], [-0.007, 3.672, 7.448], [-1.591, 6.464, 7.442], [-3.193, 9.199, 7.472], [-0.003, 9.227, 7.465], [3.192, 3.688, 7.478], [0.013, 5.515, 8.057], [-3.181, 5.525, 8.054], [-1.592, 8.301, 8.1], [1.584, 2.762, 8.116], [3.177, 5.538, 8.127], [-0.002, 0.019, 8.144], [-0.066, 5.537, 9.975], [-3.171, 5.624, 9.996], [1.638, 2.782, 10.048], [3.13, 5.474, 10.078], [-1.493, 8.27, 10.073], [4.712, 2.731, 10.134], [-1.572, 6.451, 10.601], [-0.046, 3.689, 10.685], [0.05, 9.21, 10.679], [1.537, 6.464, 10.683], [3.154, 3.702, 10.745], [-3.14, 9.204, 10.728], [1.161, 6.695, 12.026], [0.087, 3.603, 12.099], [1.521, 0.915, 12.124], [-1.028, 6.702, 12.743], [0.919, 8.723, 12.764], [1.964, 3.668, 12.961], [-0.206, 1.632, 12.969], [-2.888, 8.342, 13.924], [-0.569, 4.193, 13.998], [1.552, 6.318, 13.972], [-2.238, 5.524, 14.122], [-1.014, 10.332, 14.287], [-0.678, 8.284, 14.158], [1.362, 4.391, 14.822], [0.191, 0.836, 14.91], [3.278, 4.664, 15.593], [0.918, 8.728, 15.537], [1.358, 2.417, 15.628], [-1.048, 6.61, 15.482], [-4.402, 8.462, 16.897], [-2.042, 4.366, 16.814], [-1.546, 8.963, 16.853], [0.829, 4.912, 16.825], [1.634, 1.714, 17.61], [-0.853, 5.889, 17.518], [2.753, 5.237, 17.605], [0.38, 9.266, 17.537], [-0.117, 2.565, 18.412], [-2.522, 6.717, 18.416], [2.643, 3.319, 18.446], [0.284, 7.392, 18.384], [-2.879, 9.229, 19.594], [-0.47, 5.067, 19.527], [-0.154, 9.999, 19.534], [2.268, 5.889, 19.588], [2.941, 2.513, 20.476], [0.522, 6.635, 20.449], [-0.628, 3.199, 20.458], [-3.082, 7.348, 20.458], [1.159, 2.963, 21.44], [-1.254, 7.095, 21.393], [-1.154, 1.441, 21.429], [-3.56, 5.57, 21.394]]}}], "notes_on_the_results": {"notes": ["the search could add or remove atoms at the chemical potentials given, as if from a reservoir, and the interface energy includes what that gained; had the two crystals been their only source, with pure elements left over, the same cells would give 1.28 J/m², or less if those elements reacted in turn"]}, "run_times": ["structure search with the learned potential PET-MAD, 4 runs (167 to 215 atoms): 661 to 1,085 s each on 16 vCPUs (AMD EPYC).", "r²SCAN relaxation in our DFT code, 3 runs (167 to 215 atoms): 419 to 1,017 s each on 16 vCPUs (Intel Xeon).", "r²SCAN single point in our DFT code (196 atoms): 1,938 s on 16 vCPUs (Intel Xeon).", "r²SCAN single point in our DFT code, 2 runs (167 to 215 atoms): 286 to 568 s each on 16 vCPUs (Intel Xeon)."]}